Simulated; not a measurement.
{"material": "amorphous SiO₂/largely crystalline HfO₂ with an oxide layer of 75% Pa and 25% Eu", "family": "dipole layers between amorphous silica and largely crystalline hafnia", "design": {"dopant": "Pa", "codopant": "Eu", "share": 25}, "added_cations_1e14_per_cm2": {"Eu": 1.81, "Pa": 5.44}, "method": "Learned potentials made this structure. NEP89 quenched the two films, and PET-MAD relaxed them, and then, with every mass set to 25 u, melted the middle of the stack at 5000 K, held it at 3200 K for 4.5 ps, cooled it to 1400 K in 9 ps and then to 100 K, and relaxed it. r²SCAN in VASP at 420 eV (PAW, Γ point, dipole correction) then relaxed it for up to 12 steps, towards 0.12 eV/Å. Atoms tagged 0 stayed where the potentials put them, and those tagged 2 moved as one body. A threshold shift is the vacuum step of a blank, which is the same stack with a layer of HfO₂, less this stack's. The learned potential is poor for open 4f shells, so it melted Y in place of Eu, and only the DFT relaxation tells the two apart. There Eu is trivalent, with its 4f electrons held in the core, so their levels are left out of the gap. Our DFT code has no PAW file of Eu, Gd or Yb with 4f in the core, so VASP calculated these cells. The undoped ones are our DFT code's.", "check_against_measurements": "This method missed its check: for six elements, differences between mean shifts were 0.32 V off, where 0.25 was allowed and predicting no change gives 0.44. That supports a large change's direction, and not its size. The other quantities are unchecked. No measured shift was compared for Eu. No measured shift was compared for Pa.", "limits": "There is no silicon channel, gate metal or fixed charge, and the layer was put at the interface by hand. The potentials have no explicit long-range electrostatics. PET-MAD's energies favour large dipoles more than r²SCAN's do, so it probably exaggerates differences between layers. The slab's free faces can set its gap. The melt's height is fixed by an assumed volume for each oxide, which the added thickness mostly repeats.", "note": "This is one small glass. Its step scatters from glass to glass by 0.6 to 1.2 V, depending on the layer, so only the mean of many is a prediction. A state's shares are of its weight inside VASP's PAW spheres, and another division would give other shares.", "zero_of_the_shifts": "The blank only adds HfO₂ to HfO₂, which should shift nothing, yet its vacuum step lies 0.26 ± 0.05 V from that of the stack with no layer, for an unknown cause. So the zero of these shifts is unsure by about that much, and those from the blank were mostly more negative than the measured ones.", "threshold_shift_of_all_cells_V": {"mean": -0.34, "standard_error": 0.055, "cells": 128, "mean_from_the_stack_with_no_layer": -0.075}, "r2SCAN": {"vacuum_step_hafnia_less_silica_eV": -1.501, "slab_gap_eV": 3.217, "highest_filled_state_shares": {"O": 0.84, "Si": 0.0, "Hf": 0.01, "Pa": 0.13, "Eu": 0.01}, "lowest_empty_state_shares": {"O": 0.02, "Si": 0.0, "Hf": 0.0, "Pa": 0.97, "Eu": 0.01}, "threshold_shift_V": 0.106, "largest_force_left_eV_per_angstrom": 0.505, "dopants": {"Eu": {"effective_coordination_number": 4.45, "oxygen_bond_angstrom": 2.275, "share_of_its_oxygens_on_Si": 0.56, "share_of_its_oxygens_on_Hf": 0.0}, "Pa": {"effective_coordination_number": 4.9, "oxygen_bond_angstrom": 2.159, "share_of_its_oxygens_on_Si": 0.31, "share_of_its_oxygens_on_Hf": 0.38}}, "Si_O_Si_bridges": 43, "oxygens_on_one_Si": 10, "O_O_bonds": 0}, "structure_from_the_learned_potentials": {"cell_angstrom": [10.5, 10.5, 30.0], "elements": "O O Si O Si O O O O O Si Si O O O O O O O Si O O Si O O O O O Si O O O O Si O Si O Si O O Si O O O Si O O O Si O Si Si Si Si Si O O O O O O O O O Si Si Si Si O Si O Si O O O Hf O O O O O O O Hf Hf O O O O O Hf Hf O O O O O O Hf Hf O O Hf O Hf O O Hf Hf O Hf Hf O O Hf O Hf O O Hf O O O O O O Hf O Hf O O Hf O O O Hf O Hf Hf O O Hf Hf O O Pa O O O Pa O O Pa O O O Pa O O Eu O Pa O O O Eu O Pa O O", "tags": "11101100100001111100010011001010101110101001101101000000001100000111111121221212111222211121221111211111122112211222122221212222112211121122211211111111111111111111111111", "positions_angstrom": [[9.938, 3.293, 12.432], [0.07, 4.191, 9.943], [1.288, 0.71, 9.453], [2.556, 7.418, 8.888], [9.113, 1.901, 12.569], [1.163, 7.596, 15.49], [2.048, 0.667, 8.061], [3.734, 3.728, 6.127], [1.328, 9.661, 10.029], [0.396, 8.59, 7.843], [4.088, 7.032, 8.538], [5.14, 9.681, 7.009], [4.251, 5.845, 7.45], [10.144, 0.708, 12.811], [3.038, 1.123, 12.787], [7.464, 4.549, 15.09], [0.225, 7.329, 10.11], [0.132, 5.669, 12.103], [7.866, 5.01, 7.738], [4.957, 4.532, 6.812], [5.914, 10.472, 8.21], [8.29, 10.447, 9.32], [1.022, 4.642, 8.701], [4.654, 8.32, 7.748], [10.33, 1.398, 9.341], [6.559, 8.846, 10.401], [7.579, 8.41, 8.039], [7.849, 2.363, 8.478], [6.969, 3.304, 14.134], [9.134, 9.117, 5.967], [8.065, 2.1, 13.826], [1.551, 3.405, 7.789], [6.753, 4.067, 10.142], [1.189, 8.236, 9.191], [7.503, 9.478, 12.841], [10.157, 7.186, 11.627], [5.918, 7.41, 12.419], [7.139, 3.821, 8.558], [2.62, 6.514, 11.773], [9.204, 5.132, 5.595], [0.461, 4.147, 11.568], [6.347, 9.361, 5.933], [3.873, 10.435, 6.335], [2.432, 5.017, 9.575], [7.166, 8.299, 11.824], [7.524, 7.031, 5.852], [4.478, 4.815, 11.54], [8.355, 1.814, 11.108], [2.306, 0.413, 6.477], [2.227, 1.564, 10.404], [7.704, 5.474, 6.19], [7.001, 9.549, 9.033], [0.225, 5.644, 5.983], [2.143, 3.384, 6.247], [7.676, 8.526, 6.414], [5.615, 3.677, 8.029], [6.231, 4.824, 5.783], [2.024, 1.841, 5.744], [4.635, 6.589, 9.943], [6.571, 3.8, 12.647], [0.423, 7.21, 5.527], [0.58, 5.734, 7.577], [1.295, 9.807, 5.812], [1.266, 4.502, 5.418], [0.193, 8.676, 6.252], [3.457, 5.696, 10.689], [5.664, 3.754, 11.331], [8.715, 1.457, 9.575], [8.551, 7.411, 11.583], [5.0, 7.456, 13.755], [4.617, 2.46, 11.232], [3.023, 2.257, 11.621], [9.121, 6.901, 22.747], [0.492, 5.507, 20.875], [7.372, 9.654, 24.52], [5.624, 8.365, 24.141], [3.776, 0.243, 20.675], [2.126, 4.382, 22.557], [5.597, 7.93, 18.962], [3.876, 1.971, 24.579], [3.791, 8.254, 20.606], [3.622, 1.507, 17.127], [9.088, 5.758, 19.201], [9.128, 3.123, 24.145], [0.373, 0.538, 23.046], [5.63, 4.373, 22.56], [0.377, 1.972, 24.574], [2.194, 2.58, 18.993], [0.392, 0.29, 20.912], [0.357, 3.021, 20.612], [9.122, 8.366, 24.139], [9.188, 9.487, 20.498], [3.869, 9.656, 24.515], [7.373, 7.214, 24.567], [5.612, 2.8, 14.853], [7.386, 2.994, 20.81], [0.237, 8.21, 20.35], [7.598, 8.292, 20.321], [7.373, 5.782, 23.041], [7.413, 1.565, 19.37], [7.39, 0.278, 20.954], [2.258, 5.304, 18.893], [5.597, 9.35, 20.383], [8.824, 7.383, 14.766], [2.048, 9.337, 20.326], [3.871, 7.216, 24.567], [3.873, 4.411, 24.513], [2.191, 4.056, 20.495], [0.267, 1.598, 19.107], [0.369, 9.657, 24.511], [3.872, 5.785, 23.041], [7.233, 6.658, 19.133], [7.253, 5.526, 20.902], [7.378, 1.969, 24.582], [3.874, 0.538, 23.053], [0.375, 4.412, 24.508], [3.874, 6.776, 19.114], [5.627, 9.624, 22.562], [2.124, 6.904, 22.743], [5.628, 3.12, 24.147], [2.126, 1.652, 22.759], [1.564, 10.442, 18.661], [5.623, 6.898, 22.75], [0.224, 5.128, 17.316], [2.121, 9.628, 22.557], [9.126, 4.377, 22.557], [2.126, 3.123, 24.143], [5.627, 1.648, 22.765], [4.12, 1.57, 19.075], [2.002, 3.585, 11.897], [9.124, 1.652, 22.761], [7.375, 0.535, 23.054], [0.894, 5.134, 14.738], [9.594, 9.937, 15.798], [3.915, 5.52, 20.879], [2.122, 8.368, 24.136], [2.144, 7.891, 18.706], [5.638, 4.121, 20.457], [0.373, 5.787, 23.035], [7.378, 4.41, 24.515], [9.118, 9.627, 22.56], [9.133, 4.169, 20.46], [0.533, 6.538, 19.02], [0.374, 7.216, 24.563], [3.837, 4.285, 16.684], [4.082, 1.194, 14.996], [5.764, 0.228, 18.932], [3.578, 8.283, 13.657], [10.064, 7.75, 17.603], [9.606, 6.115, 15.932], [2.016, 10.28, 15.182], [3.969, 2.967, 20.653], [5.587, 5.632, 16.171], [5.61, 5.39, 18.846], [7.447, 6.423, 17.108], [5.784, 2.731, 18.848], [2.077, 6.569, 13.842], [9.091, 0.225, 18.905], [5.615, 10.498, 15.21], [7.576, 9.372, 14.902], [6.005, 7.716, 15.009], [2.029, 3.415, 16.784], [4.377, 5.962, 14.213], [9.013, 2.784, 18.898], [4.225, 6.801, 17.042], [1.384, 10.123, 13.091], [0.51, 8.089, 12.689], [0.759, 9.422, 16.7], [2.603, 2.636, 14.909], [0.541, 2.029, 17.082]]}, "structure_after_r2SCAN": {"cell_angstrom": [10.5, 10.5, 30.0], "elements": "O O Si O Si O O O O O Si Si O O O O O O O Si O O Si O O O O O Si O O O O Si O Si O Si O O Si O O O Si O O O Si O Si Si Si Si Si O O O O O O O O O Si Si Si Si O Si O Si O O O Hf O O O O O O O Hf Hf O O O O O Hf Hf O O O O O O Hf Hf O O Hf O Hf O O Hf Hf O Hf Hf O O Hf O Hf O O Hf O O O O O O Hf O Hf O O Hf O O O Hf O Hf Hf O O Hf Hf O O Pa O O O Pa O O Pa O O O Pa O O Eu O Pa O O O Eu O Pa O O", "tags": "11101100100001111100010011001010101110101001101101000000001100000111111121221212111222211121221111211111122112211222122221212222112211121122211211111111111111111111111111", "positions_angstrom": [[9.891, 3.326, 12.412], [0.059, 4.204, 9.94], [1.302, 0.706, 9.472], [2.556, 7.418, 8.888], [9.047, 1.948, 12.534], [1.347, 7.876, 15.28], [2.048, 0.667, 8.061], [3.734, 3.728, 6.127], [1.325, 9.653, 10.012], [0.396, 8.59, 7.843], [4.088, 7.032, 8.538], [5.14, 9.681, 7.009], [4.251, 5.845, 7.45], [10.036, 0.733, 12.734], [2.893, 1.114, 12.908], [7.698, 4.638, 15.044], [0.225, 7.304, 10.097], [0.18, 5.667, 12.121], [7.866, 5.01, 7.738], [4.957, 4.532, 6.812], [5.914, 10.472, 8.21], [8.285, 10.447, 9.346], [1.022, 4.642, 8.701], [4.654, 8.32, 7.748], [10.334, 1.402, 9.392], [6.553, 8.822, 10.386], [7.579, 8.41, 8.039], [7.849, 2.363, 8.478], [7.026, 3.412, 14.174], [9.134, 9.117, 5.967], [8.046, 2.147, 13.837], [1.551, 3.405, 7.789], [6.723, 4.032, 10.152], [1.189, 8.236, 9.191], [7.536, 9.473, 12.778], [10.158, 7.167, 11.608], [5.928, 7.403, 12.406], [7.139, 3.821, 8.558], [2.643, 6.523, 11.742], [9.204, 5.132, 5.595], [0.456, 4.137, 11.558], [6.347, 9.361, 5.933], [3.873, 10.435, 6.335], [2.426, 5.004, 9.578], [7.175, 8.268, 11.79], [7.524, 7.031, 5.852], [4.462, 4.777, 11.523], [8.277, 1.867, 11.09], [2.306, 0.413, 6.477], [2.265, 1.554, 10.416], [7.704, 5.474, 6.19], [7.001, 9.549, 9.033], [0.225, 5.644, 5.983], [2.143, 3.384, 6.247], [7.676, 8.526, 6.414], [5.615, 3.677, 8.029], [6.231, 4.824, 5.783], [2.024, 1.841, 5.744], [4.646, 6.563, 9.932], [6.568, 3.861, 12.683], [0.423, 7.21, 5.527], [0.58, 5.734, 7.577], [1.295, 9.807, 5.812], [1.266, 4.502, 5.418], [0.193, 8.676, 6.252], [3.467, 5.673, 10.668], [5.66, 3.721, 11.366], [8.709, 1.462, 9.581], [8.548, 7.358, 11.578], [4.988, 7.521, 13.717], [4.611, 2.406, 11.42], [2.978, 2.203, 11.704], [9.053, 7.187, 22.64], [0.424, 5.792, 20.789], [7.304, 9.94, 24.414], [5.556, 8.651, 24.034], [3.699, 0.54, 20.621], [2.058, 4.667, 22.45], [5.539, 8.212, 18.906], [3.807, 2.257, 24.473], [3.695, 8.564, 20.472], [3.642, 1.81, 17.08], [9.014, 6.069, 19.159], [9.06, 3.408, 24.038], [0.305, 0.823, 22.94], [5.561, 4.659, 22.454], [0.309, 2.257, 24.467], [2.118, 2.925, 18.878], [0.321, 0.582, 20.82], [0.281, 3.324, 20.492], [9.054, 8.652, 24.032], [9.118, 9.8, 20.405], [3.801, 9.941, 24.408], [7.305, 7.5, 24.461], [5.684, 3.021, 15.005], [7.315, 3.295, 20.735], [0.16, 8.521, 20.19], [7.556, 8.599, 20.181], [7.305, 6.068, 22.934], [7.329, 1.872, 19.298], [7.331, 0.569, 20.861], [2.204, 5.654, 18.846], [5.534, 9.646, 20.298], [8.852, 7.479, 14.724], [1.965, 9.649, 20.262], [3.802, 7.502, 24.46], [3.805, 4.697, 24.406], [2.115, 4.358, 20.397], [0.199, 1.906, 18.983], [0.301, 9.942, 24.405], [3.804, 6.07, 22.934], [7.162, 6.942, 19.064], [7.157, 5.822, 20.801], [7.309, 2.255, 24.475], [3.806, 0.823, 22.946], [0.307, 4.698, 24.402], [3.808, 7.083, 19.026], [5.559, 9.91, 22.456], [2.056, 7.19, 22.636], [5.56, 3.405, 24.041], [2.058, 1.937, 22.652], [1.564, 10.768, 18.614], [5.555, 7.184, 22.644], [0.146, 5.248, 17.385], [2.053, 9.913, 22.45], [9.058, 4.662, 22.451], [2.058, 3.409, 24.036], [5.558, 1.934, 22.659], [4.018, 1.876, 19.03], [1.972, 3.567, 11.912], [9.056, 1.938, 22.654], [7.307, 0.82, 22.947], [0.939, 5.206, 14.915], [10.034, 10.022, 15.433], [3.872, 5.818, 20.786], [2.054, 8.654, 24.03], [2.051, 8.212, 18.551], [5.552, 4.42, 20.371], [0.304, 6.072, 22.928], [7.31, 4.696, 24.409], [9.049, 9.913, 22.454], [9.057, 4.447, 20.366], [0.456, 6.788, 18.945], [0.306, 7.502, 24.456], [3.814, 4.559, 16.661], [4.128, 1.354, 15.035], [5.672, 0.534, 18.892], [3.576, 8.337, 13.584], [10.067, 7.881, 17.412], [9.426, 6.112, 15.928], [2.305, 10.419, 15.45], [3.877, 3.274, 20.579], [5.443, 5.798, 16.196], [5.529, 5.682, 18.733], [7.385, 6.586, 17.056], [5.697, 3.025, 18.813], [2.069, 6.633, 13.762], [9.027, 0.529, 18.814], [5.724, 10.679, 15.128], [7.702, 9.506, 14.855], [5.988, 7.773, 14.98], [1.906, 3.718, 16.625], [4.332, 6.044, 14.206], [8.917, 3.083, 18.821], [4.141, 7.092, 16.995], [1.161, 10.114, 13.456], [0.509, 8.06, 12.674], [0.972, 9.463, 16.737], [2.631, 2.827, 14.894], [0.464, 2.305, 17.004]]}, "run_times": ["melt and quench of 2 cells with the learned potential PET-MAD, 64 runs (170 atoms): 2,748 to 5,863 s each on 4 vCPUs (AMD EPYC, Intel Xeon).", "r²SCAN relaxation in VASP, 128 runs (170 atoms): 1,240 to 6,112 s each on 16 vCPUs (AMD EPYC, Intel Xeon).", "HSE06 single point in VASP, 4 runs (170 atoms): 1,778 to 3,280 s each on 16 vCPUs (AMD EPYC)."]}